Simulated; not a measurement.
{"formula": "La8Sb3Te4Se", "space_group": "R-3m", "property": "Mössbauer parameters", "of": {"nucleus": "121Sb"}, "method": {"name": "r²SCAN+rVV10", "program": "dft", "known_error": "In our tests its isomer shifts missed 16 measured ones by 0.5 mm/s on average, and its quadrupole couplings missed 83 measured ones of various elements, three of them Sb's, by 10% in the median."}, "notes": ["The parameters are for atoms at rest. Velocities are for the γ ray of 37.13 keV. The coupling is eQVzz, for the ground level's tabulated quadrupole moment Q of −543 mb (Stone, IAEA, INDC(NDS)-0833, 2021).", "The isomer shift is against InSb, from the density at the nucleus by a straight line that is fitted to the measured shifts of 16 sites. In our tests that line put InSb itself at +0.47 mm/s, and not at zero. How well it ranks similar crystals hasn't been tested.", "Spin–orbit coupling is left out, which can move the gradients at and beside Sb and Te. In our tests it moved some heavy elements' by next to nothing, and Bi's in Bi₂Se₃ by over half.", "Where the asymmetry is near 1, the signs and Vzz's axis say little."], "values": {"sites": {"Sb": {"isomer_shift_mm_per_s": 1.21, "quadrupole_coupling_mm_per_s": 0.55, "Vzz_1e21_V_per_m2": -1.25, "asymmetry": 0.81, "Vzz_axis": "at right angles to c"}}}, "structure": {"cell": {"a": 9.095, "c": 22.423}, "sites": [["La", "6c", 0, 0, 0.2475], ["La", "18h", 0.1636, 0.8364, 0.5791], ["Sb", "9d", 0.5, 0, 0.5], ["Te", "3a", 0, 0, 0], ["Te", "9e", 0.5, 0, 0], ["Se", "3b", 0, 0, 0.5]], "relaxed_in": "r²SCAN+rVV10", "starting_structure": "a calculated one from the Alexandria database"}, "ground_state": {"method": "r²SCAN+rVV10", "program": "dft", "energy_above_hull_meV_per_atom": 10, "magnetic_order": "none"}, "notes_on_the_results": {"notes": ["By Löwdin's projections, Sb's valence shell holds 1.51 s and 3.87 p electrons, of which the p orbital along the axis of Vzz holds 1.29 electrons, and the two across it 1.29 each on average. These counts move charge from anions to cations, so they compare only between sites with like neighbours, and to about 0.03 electron. In our tests an imbalance of under 0.2 electron followed the gradient poorly. In a few test crystals an s electron was worth about −19 mm/s of shift, and a p electron +1."]}, "run_times": {"this_property": ["r²SCAN+rVV10 single point with electric field gradients, 2 runs (16 atoms): 16 s (6×6×6 k-mesh) and 64 s (7×7×7 k-mesh) on 16 vCPUs.", "r²SCAN+rVV10 single point (16 atoms, 432 k-points): 39 s on 16 vCPUs (AMD EPYC).", "Together these used 32 vCPU-minutes."]}}